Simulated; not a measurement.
{"formula": "CeAuSn", "space_group": "P6_3/mmc", "property": "relaxed structure and formation energy", "method": {"name": "r²SCAN", "program": "our DFT code", "known_error": "On alloys and other crystals with few anions or none in our tests, it missed measured formation enthalpies by 0.05 eV per atom and volumes by 1.5% on average. Its competing phases and elements may have used any of our builds. Put on one zero, their energies agreed within 0.13 meV per atom in nine of ten, but about one magnetic run in fifty ended in another state."}, "notes": ["A learned potential took the relaxation's first steps, and DFT finished it. No distortion of lower symmetry was looked for, except any that an order of spins or orbitals brings, so the crystal may be unstable against one.", "The values with spin–orbit coupling rest on a further run, with no atom moved and the spins started along c. All the others leave it out. In our tests on six compounds, our DFT code and VASP differed by 0.01 eV per atom on average in the coupling's effect on the formation energy.", "The hull is built from a list of measured and predicted phases of these elements, in the same method. Most of those were relaxed by a learned potential and then loosely by DFT, which in a few left the potential's cell as it was.", "In our tests the cohesive energies of 22 transition metals missed by 0.4 eV per atom on average, and a compound carries its elements' errors in proportion.", "The states at the Fermi level are averaged over about 0.1 eV.", "The formation energy is relative to fcc Ce, fcc Au and grey Sn.", "A real form can lie above another if it is made at high pressure or temperature. DFT can also misrank two forms, as r²SCAN puts rutile above anatase, and hcp Co above bcc.", "r²SCAN leaves the 4f electron of trivalent Ce at the Fermi level, which can make an insulator a metal. A partly filled 4f shell has several states in r²SCAN, and a calculation can end in one that is up to 0.1 eV per atom above the lowest. r²SCAN puts grey tin, the reference for Sn, about 0.1 eV per atom too far below white tin, the metal (against the real difference in Mehl et al., arXiv:2010.07168). So a metal's formation energy can be about 0.1 eV too high for each Sn atom, as our fit to measured intermetallics also finds, with a wide scatter. That changes its energy above the hull only where elemental Sn is a competing phase.", "r²SCAN can give a metal moments that are too large, or that the real one lacks, and can choose the wrong order.", "The moment on Ce is the spin alone, without the orbital moment, which opposes the spin and is usually larger."], "caution": "Some of these results are doubtful; see the notes after them.", "values": {"formation_energy_eV_per_atom": -0.854, "energy_above_hull_meV_per_atom": 35, "cohesive_energy_eV_per_atom": 4.41, "band_gap_eV": 0.0, "states_at_fermi_level_per_eV_per_atom": 0.24, "unenhanced_sommerfeld_coefficient_mJ_per_K2_per_mol_of_atoms": 0.58, "density_g_per_cm3": 9.71, "volume_Å3_per_atom": 25.99, "magnetic_order": "antiferromagnetic", "kind_of_order_is_decided_in_this_method": false, "net_moment_μB_per_formula_unit": 0.0, "formation_energy_with_spin_orbit_eV_per_atom": -0.866, "band_gap_with_spin_orbit_eV": 0.0, "states_at_fermi_level_with_spin_orbit_per_eV_per_atom": 0.3, "dimensions_of_bonding": 3, "is_polar": false, "nearest_neighbours_Å": {"Au–Sn": 2.72, "Ce–Au": 3.39}, "neighbours": {"Ce": "6 Au at 3.39 Å and 6 Sn at 3.39 Å", "Au": "3 Sn at 2.72 Å and 6 Ce at 3.39 Å", "Sn": "3 Au at 2.72 Å and 6 Ce at 3.39 Å"}, "lowest_mixture_of_other_formulas": [{"formula": "Ce3Au3Sn4", "space_group": "I-43d", "share_of_atoms": 0.667, "formation_energy_eV_per_atom": -0.752, "structure_is_from": "Alexandria"}, {"formula": "Ce2Au2Sn", "space_group": "P4/mbm", "share_of_atoms": 0.333, "formation_energy_eV_per_atom": -0.812, "structure_is_by_analogy": true}], "energy_above_that_mixture_meV_per_atom": -82}, "measured": ["Measured on CeSnAu (P63mc): volume 24.89 Å³/atom (diffraction)."], "structure": {"cell": {"a": 4.71, "c": 8.118}, "sites": [["Ce", "2a", 0, 0, 0], ["Au", "2c", "1/3", "2/3", 0.25], ["Sn", "2d", "1/3", "2/3", 0.75]], "relaxed_in": "r²SCAN", "before_relaxation": {"source": "a calculated one from the Materials Project", "space_group": "P6_3/mmc", "cell": {"a": 4.793, "c": 7.641}, "sites": [["Ce", "2a", 0, 0, 0], ["Au", "2c", "1/3", "2/3", 0.25], ["Sn", "2d", "1/3", "2/3", 0.75]]}}, "notes_on_the_results": {"notes": ["The crystal lies 35 meV per atom above another structure of this formula, one built by analogy with a form of SmAuSn, in space group F-43m. That structure has a formation energy of −0.890 eV per atom and 27.3 Å³ per atom, and is listed with 3 atoms in its primitive cell. On its own mesh of k-points, that structure's gap is 0.4 eV in r²SCAN (a full calculation may find another magnetic order, and a gap that differs by about 1 eV).", "The relaxed crystal is itself among the listed phases, one from the Materials Project, and the Materials Project or the COD lists a sample in its space group.", "The magnetic order is undecided, since the lowest states are too close to rank with confidence.", "It has no gap, as the valence and conduction bands overlap, by at least 0.41 eV.", "With spin–orbit coupling it has no gap, as the valence and conduction bands overlap by at least 0.39 eV. Without it there is none, as they overlap by at least 0.41 eV. The two overlaps come from different k-points, so a change in them needn't all be the coupling's."]}, "run_times": {"relaxation_and_ground_state": ["The learned potential PET-MAD, first guess at the structure, which DFT may not use (6 atoms): 15 s on 4 vCPUs (AMD EPYC).", "Our DFT code, r²SCAN single point, 2 runs (6 atoms): 7 s (405 k-points, light settings) and 8 s (75 k-points, spin-polarised) on 4 vCPUs (AMD EPYC).", "Our DFT code, r²SCAN single point, 2 runs (12 atoms, spin-polarised): 18 s (250 k-points, light settings) and 22 s (324 k-points) on 16 vCPUs (AMD EPYC).", "Our DFT code, r²SCAN relaxation, 5 runs (spin-polarised): from 53 s (6 atoms, 320 k-points, 6 steps) to 7.9 min (12 atoms, 324 k-points, 3 steps) on 16 vCPUs (AMD EPYC), summing to 14 min.", "Our DFT code, r²SCAN single point, 8 runs (spin-polarised): from 64 s (6 atoms, 405 k-points, light settings) to 2.5 min (6 atoms, 600 k-points, light settings) on 4 vCPUs (AMD EPYC), summing to 15 min.", "Our DFT code, r²SCAN single point, 3 runs (12 atoms, spin-polarised): from 68 s (250 k-points, light settings) to 13 min (324 k-points) on 16 vCPUs (AMD EPYC), summing to 16 min.", "Our DFT code, r²SCAN single point with band energies, 3 runs (12 atoms, 324 k-points, spin-polarised): from 30 s (bands at 7 k-points) to 59 s (bands at 145 k-points) on 16 vCPUs (AMD EPYC), summing to 2.1 min.", "Our DFT code, r²SCAN single point with density of states (12 atoms, 54 k-points, 432-point k-mesh for the density of states, spin-polarised): 18 s on 16 vCPUs (AMD EPYC).", "Our DFT code, r²SCAN+SOC single point with density of states (12 atoms, 54 k-points, 432-point k-mesh for the density of states): 53 s on 16 vCPUs (AMD EPYC).", "Our DFT code, r²SCAN+SOC single point with band energies (12 atoms, 54 k-points, bands at 14 k-points): 32 s on 16 vCPUs (AMD EPYC).", "Together these used 10 vCPU-hours."]}}